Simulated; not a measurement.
{"formula": "CrFe", "space_group": "P4/nmm", "property": "magnetocrystalline anisotropy and orbital moments", "method": {"name": "r²SCAN with spin–orbit coupling, in the projected form, by second variation, summed by tetrahedra, without the spins' canting", "program": "dft", "known_error": "On 20 ferromagnetic metals in our tests, given their measured structures and orders, it had the measured easy direction for 16 and the anisotropy constant within a factor of two for 10, but another order can reverse its sign. r²SCAN has no unique form for spins that can tilt. On 60 random magnets with small cells, in the DFT code but with smearing, older PAW data and coarser k-meshes, the spin–orbit part in its multicollinear form, which we trust less, differed from the projected form's by a median of 21%, and had the other sign for 6."}, "notes": ["The anisotropy is for 0 K, and includes the dipolar energy. We haven't tested the orbital moments against measurements.", "The remaining notes are on the crystal's structure and ground state.", "r²SCAN puts the magnetic metals Cr, Fe and Co too low in energy beside many of their compounds, so one that has been made can seem unstable, most of all where that element is among its competing phases.", "r²SCAN can give a metal moments that are too large, or that the real one lacks, and can choose the wrong order."], "structure": {"origin_choice": 2, "cell": {"a": 2.922, "c": 5.789}, "sites": [["Cr", "2c", 0.25, 0.25, 0.1263], ["Fe", "2c", 0.25, 0.25, 0.6164]], "relaxed_in": "r²SCAN", "starting_structure": "a calculated one from the Alexandria database"}, "values": {"anisotropy_constant_MJ_per_m3": -1.31, "anisotropy_energy_meV_per_magnetic_atom": -0.1, "easy_plane_at_right_angles_to": "[−0.02 0 1]", "direction_is_clear_of_the_k_point_error": true, "orbital_moments_μB": {"spins along [−0.02 0 1]": {"Cr": -0.008, "Fe": 0.057}, "spins along [1 0 0.01]": {"Cr": -0.012, "Fe": 0.054}}}, "ground_state": {"method": "r²SCAN", "program": "dft", "energy_above_hull_meV_per_atom": 152, "magnetic_order": "antiferromagnetic"}, "notes_on_the_results": {"notes": ["In the calculated order, spins are parallel out to 2.47 Å, and opposed in all of the Cr–Cr pairs at 2.53 Å and in all of the Cr–Fe pairs at 2.55 Å. The real crystal's pattern can be another.", "Spin–orbit coupling is added to the collinear state by second variation. In r²SCAN the spin moments within atomic spheres are Cr ±2.39, Fe ±2.71 μB. The magnetic atoms are taken to be those of Cr and Fe.", "The spins lie in the plane at right angles to [−0.02 0 1]. Along [−0.02 0 1] they cost 0.101 meV per magnetic atom more, so K = −1.31 MJ/m³, to within about 0.05 from the k-points and how they are summed.", "In meV per magnetic atom, the energy along [1 0 0.01] less that along [−0.02 0 1] is made of −0.037 from spin–orbit coupling in second variation with smearing, −0.007 from removing the smearing and −0.056 from the dipolar fields between the atoms (without a sample's shape). Half the change in each element's spin–orbit energy is Cr −0.020, Fe −0.018. That splits what two elements cause together equally between them, and would add up to the first part if second order were exact.", "Orbital moments are means over a site's atoms, projected on orthogonalised (Löwdin) atomic orbitals, in second variation, and positive where parallel to the atom's spin.", "The dipolar part is summed over the spin density of the run without spin–orbit coupling. It leaves out each atom's field on itself, taking an atom to be all the points that lie nearest to it. With touching spheres as the atoms, it would be −0.055 meV per magnetic atom, in place of −0.056.", "In its projected form, r²SCAN sees the spin density only along the direction that is being tested, so a tilt of the spins away from that direction has no exchange field. Symmetry lets the spins cant when they lie along some of these directions. The projected form leaves out the energy of that canting, which can exceed the whole anisotropy, and reverse its sign.", "The finest k-mesh has 3,200 points. The directions' energies are summed on it by tetrahedra, which have no smearing but converge more slowly with the k-mesh. The density, the spin and orbital moments and the elements' shares have a Gaussian smearing of 0.1 eV. The PAW data and the cutoff, of 561 eV, are the defaults of the DFT code.", "The remaining notes are on the crystal's structure and ground state.", "The crystal's relaxation began in space group P2_1/m with 4 atoms in the primitive cell, and ended within 0.03 Å of the higher symmetry of space group P4/nmm."]}, "run_times": {"this_property": ["r²SCAN single point (8 atoms, 400 k-points, spin-polarised): 26 s on 4 vCPUs (Intel Xeon).", "NumPy and SciPy, dipolar sum over the spin density: 3 s on 4 vCPUs (Intel Xeon).", "r²SCAN single point with force-theorem magnetic anisotropy, continued from the converged state (8 atoms, 400 k-points, 3,200-point k-mesh for the non-self-consistent bands, spin-polarised): 8.6 min on 4 vCPUs (Intel Xeon).", "Together these used 36 vCPU-minutes."]}}